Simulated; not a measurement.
{"formula": "Ag14AuAs", "space_group": "Amm2", "property": "electric field gradients and quadrupole couplings", "method": {"name": "r²SCAN", "program": "dft", "known_error": "These runs use's own PAW data, which differ from the ground state's."}, "notes": ["The gradients are for atoms at rest. Vzz is the tensor's principal value of largest size. A coupling is the size of eQVzz/h, for the isotope's tabulated quadrupole moment Q (Stone, IAEA, INDC(NDS)-0833, 2021). A site's number counts its element's sites in the structure's order.", "Spin–orbit coupling is left out, which can move the gradients at and beside Au. In our tests it moved some heavy elements' by next to nothing, and Bi's in Bi₂Se₃ by over half."], "caution": "Some of these results are doubtful; see the notes after them.", "values": {"sites": {"Ag1": {"Vzz_1e21_V_per_m2": -1.29, "asymmetry": 0.01}, "Ag2": {"Vzz_1e21_V_per_m2": -0.52, "asymmetry": 0.02}, "Ag3": {"Vzz_1e21_V_per_m2": null}, "Ag4": {"Vzz_1e21_V_per_m2": -1.54, "asymmetry": 0.27}, "Ag5": {"Vzz_1e21_V_per_m2": null}, "Ag6": {"Vzz_1e21_V_per_m2": -3.25, "asymmetry": 0.35}, "Ag7": {"Vzz_1e21_V_per_m2": -1.08, "asymmetry": 0.82}, "Au": {"Vzz_1e21_V_per_m2": -6.02, "asymmetry": 0.33, "Vzz_axis": "along c", "isotope": "197Au", "quadrupole_coupling_size_MHz": 79.6, "highest_NQR_line_MHz": 40.5}, "As": {"Vzz_1e21_V_per_m2": 6.54, "asymmetry": 0.22, "isotope": "75As", "quadrupole_coupling_size_MHz": 49.2, "highest_NQR_line_MHz": 24.8}}}, "structure": {"cell": {"a": 9.491, "b": 5.83, "c": 10.077}, "sites": [["Ag", "2a", 0, 0, 0], ["Ag", "2a", 0, 0, 0.5], ["Ag", "4c", 0.2481, 0, 0.1665], ["Ag", "4c", 0.2485, 0, 0.6672], ["Ag", "4d", 0, 0.2498, 0.2501], ["Ag", "4e", 0.5, 0.2499, 0.5816], ["Ag", "8f", 0.2482, 0.2493, 0.9175], ["Au", "2b", 0.5, 0, 0.8315], ["As", "2b", 0.5, 0, 0.3297]], "relaxed_in": "r²SCAN", "starting_structure": "a calculated one from the Alexandria database"}, "ground_state": {"method": "r²SCAN", "program": "dft", "energy_above_hull_meV_per_atom": 39, "magnetic_order": "none"}, "notes_on_the_results": {"notes": ["In 10²¹ V/m², Vzz comes out as +0.73 (asymmetry 1.00) at Ag3 and −0.02 (asymmetry 0.85) at Ag5. That isn't given as a value, since it changes much with the k-points.", "At Au, a coarser mesh of k-points changes the gradient by 12%.", "By Löwdin's projections in the DFT code, Au's d orbitals hold 9.77 electrons, and dxy + dx²−y² − (dxz + dyz)/2 − dz² is −0.02, with z along the axis of Vzz. These counts move charge from anions to cations, so they compare only between sites with like neighbours, and to about 0.03 electron. A positive imbalance makes Vzz more positive, but uneven p orbitals, which aren't counted, often outweigh it.", "The gradient at Au is less sure than the known error says. Those of linear gold(I) were 11 to 38% too small, and those of square-planar gold(III) up to 1.9 mm/s off, most of all where the measured one is near zero.", "At Ag1, Ag2, Ag4, Ag6, Ag7 and As, a coarser mesh of k-points may change the gradient by up to a quarter, or by 0.04 × 10²¹ V/m² where it is small.", "Where the asymmetry is near 1, Vzz's sign and axis say little."]}, "run_times": {"this_property": ["r²SCAN single point with electric field gradients (16 atoms, 847 k-points): 88 s on 16 vCPUs (Intel Xeon).", "r²SCAN single point with electric field gradients on a coarser k-mesh as a check (16 atoms, 336 k-points): 92 s on 4 vCPUs (Intel Xeon).", "r²SCAN single point (16 atoms, 864 k-points): 44 s on 16 vCPUs (AMD EPYC).", "Together these used 41 vCPU-minutes."]}}